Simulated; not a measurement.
{"formula": "AgSb3Te4", "space_group": "I4/mmm", "property": "relaxed structure and formation energy", "method": {"name": "r²SCAN+rVV10", "program": "dft"}, "notes": ["A learned potential took the relaxation's first steps, and DFT finished it. No distortion of lower symmetry was looked for, except any that an order of spins or orbitals brings, so the crystal may be unstable against one.", "The values with spin–orbit coupling rest on a further run, with no atom moved. All the others leave it out.", "The hull is built from a list of measured and predicted phases of these elements, in the same method. Most of those were relaxed by a learned potential and then loosely by DFT, which in a few left the potential's cell as it was.", "In our tests the cohesive energies of 22 transition metals missed by 0.4 eV per atom on average, and a compound carries its elements' errors in proportion.", "The states at the Fermi level are averaged over about 0.1 eV.", "A label such as Sb1 counts that element's sites, in the structure's order.", "The formation energy is relative to fcc Ag, rhombohedral Sb and trigonal Te.", "Our list of phases has no other structure of this formula, so none was compared."], "structure": {"cell": {"a": 6.204, "c": 12.188}, "sites": [["Ag", "2a", 0, 0, 0], ["Sb", "2b", 0, 0, 0.5], ["Sb", "4d", 0, 0.5, 0.25], ["Te", "4c", 0, 0.5, 0], ["Te", "4e", 0, 0, 0.2462]], "relaxed_in": "r²SCAN+rVV10", "before_relaxation": {"source": "a calculated one from the Alexandria database", "space_group": "I4/mmm", "cell": {"a": 6.257, "c": 12.328}, "sites": [["Ag", "2a", 0, 0, 0], ["Sb", "2b", 0, 0, 0.5], ["Sb", "4d", 0, 0.5, 0.25], ["Te", "4c", 0, 0.5, 0], ["Te", "4e", 0, 0, 0.2472]]}}, "values": {"formation_energy_eV_per_atom": -0.032, "energy_above_hull_meV_per_atom": 78, "cohesive_energy_eV_per_atom": 2.73, "band_gap_eV": 0.0, "states_at_fermi_level_per_eV_per_atom": 0.5, "unenhanced_sommerfeld_coefficient_mJ_per_K2_per_mol_of_atoms": 1.18, "density_g_per_cm3": 6.96, "volume_Å3_per_atom": 29.32, "magnetic_order": "none", "formation_energy_with_spin_orbit_eV_per_atom": -0.027, "band_gap_with_spin_orbit_eV": 0.0, "states_at_fermi_level_with_spin_orbit_per_eV_per_atom": 0.5, "dimensions_of_bonding": 3, "is_polar": false, "nearest_neighbours_Å": {"Ag–Te": 3.0, "Sb–Te": 3.05}, "neighbours": {"Ag": "6 Te (2 at 3.00 and 4 at 3.10 Å) [AgTe₆ octahedron]", "Sb1": "6 Te (2 at 3.09 and 4 at 3.10 Å) [SbTe₆ octahedron]", "Sb2": "6 Te (2 at 3.05 and 4 at 3.10 Å) [SbTe₆ octahedron]", "Te1": "4 Sb (2 at 3.05 and 2 at 3.10 Å) and 2 Ag at 3.10 Å", "Te2": "1 Ag at 3.00 Å and 5 Sb (1 at 3.09 and 4 at 3.10 Å)"}, "lowest_mixture_of_other_formulas": [{"formula": "Sb8Te9", "space_group": "R-3m", "share_of_atoms": 0.708, "formation_energy_eV_per_atom": -0.115}, {"formula": "Ag2Te", "space_group": "P2_1/c", "share_of_atoms": 0.188, "formation_energy_eV_per_atom": -0.081, "structure_is_from": "the Materials Project"}, {"formula": "Sb2Te3", "space_group": "R-3m", "share_of_atoms": 0.104, "formation_energy_eV_per_atom": -0.128, "structure_is_from": "the Materials Project"}], "energy_above_that_mixture_meV_per_atom": 78}, "notes_on_the_results": {"notes": ["Through its 6 Te, Ag shares edges with 12 Sb, and corners with 4 Ag (Ag–Te–Ag 180°) and 2 Sb. Through its 6 Te, Sb1 shares edges with 4 Ag and 8 Sb, and corners with 2 Ag and 4 Sb (Sb–Te–Sb 180°). Through its 6 Te, Sb2 shares edges with 4 Ag and 8 Sb, and corners with 6 Sb (Sb–Te–Sb 178 to 180°).", "No lower state came from starting with parallel spins."], "on_the_method": {"known_error": "On compounds with a large volume per atom in our tests, it missed measured formation enthalpies by 0.06 eV per atom and volumes by 1.7% on average. Its competing phases and elements may have used any of our builds. Put on one zero, their energies agreed within 0.13 meV per atom in nine of ten, but about one magnetic run in fifty ended in another state."}}, "run_times": {"relaxation_and_ground_state": ["The learned potential PET-MAD, first guess at the structure, which DFT may not use (8 atoms): 13 s on 4 vCPUs (AMD EPYC).", "r²SCAN+rVV10 single point, 5 runs (8 atoms): from 9 s (147 k-points, light settings) to 19 s (392 k-points) on 4 vCPUs (Intel Xeon), summing to 71 s.", "r²SCAN+rVV10 relaxation, 2 runs (8 atoms): 7 s (392 k-points, 4 steps) and 9 s (144 k-points, 5 steps) on 16 vCPUs (AMD EPYC).", "r²SCAN+rVV10 single point with band energies (8 atoms, 200 k-points, bands at 100 k-points): 11 s on 16 vCPUs (AMD EPYC).", "r²SCAN+rVV10 single point with density of states (8 atoms, 75 k-points, 600-point k-mesh for the density of states): 18 s on 4 vCPUs (Intel Xeon).", "r²SCAN+rVV10+SOC single point with density of states (8 atoms, 75 k-points, 600-point k-mesh for the density of states): 11 s on 16 vCPUs (AMD EPYC).", "Together these used 17 vCPU-minutes."]}}